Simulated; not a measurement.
{"formula": "Pd2MnSn", "space_group": "P4/mmm", "property": "relaxed structure and formation energy", "method": {"name": "r²SCAN", "program": "dft", "known_error": "On magnetic metals in our tests, it missed measured formation enthalpies by 0.08 eV per atom and volumes by 2% on average. Its competing phases and elements may have used any of our builds. Put on one zero, their energies agreed within 0.13 meV per atom in nine of ten, but about one magnetic run in fifty ended in another state."}, "notes": ["A learned potential took the relaxation's first steps, and DFT finished it. No distortion of lower symmetry was looked for, except any that an order of spins or orbitals brings, so the crystal may be unstable against one.", "The values with spin–orbit coupling rest on a further run, with no atom moved and the spins started along c. All the others leave it out.", "The hull is built from a list of measured and predicted phases of these elements, in the same method. Most of those were relaxed by a learned potential and then loosely by DFT, which in a few left the potential's cell as it was.", "In our tests the cohesive energies of 22 transition metals missed by 0.4 eV per atom on average, and a compound carries its elements' errors in proportion.", "The states at the Fermi level are averaged over about 0.1 eV.", "r²SCAN puts grey tin, the reference for Sn, about 0.1 eV per atom too far below white tin, the metal (against the real difference in Mehl et al., arXiv:2010.07168). So a metal's formation energy can be about 0.1 eV too high for each Sn atom, as our fit to measured intermetallics also finds, with a wide scatter. That changes its energy above the hull only where elemental Sn is a competing phase.", "r²SCAN can give a metal moments that are too large, or that the real one lacks, and can choose the wrong order."], "structure": {"cell": {"a": 4.383, "c": 3.436}, "sites": [["Pd", "2e", 0, 0.5, 0.5], ["Mn", "1a", 0, 0, 0], ["Sn", "1c", 0.5, 0.5, 0]], "relaxed_in": "r²SCAN", "before_relaxation": {"source": "a calculated one from the Open Quantum Materials Database", "space_group": "P4/mmm", "cell": {"a": 4.343, "c": 3.546}, "sites": [["Pd", "2e", 0, 0.5, 0.5], ["Mn", "1a", 0, 0, 0], ["Sn", "1c", 0.5, 0.5, 0]]}}, "values": {"formation_energy_eV_per_atom": -0.48, "energy_above_hull_meV_per_atom": 49, "cohesive_energy_eV_per_atom": 4.15, "band_gap_eV": 0.0, "states_at_fermi_level_per_eV_per_atom": 0.39, "unenhanced_sommerfeld_coefficient_mJ_per_K2_per_mol_of_atoms": 0.92, "density_g_per_cm3": 9.72, "volume_Å3_per_atom": 16.5, "magnetic_order": "antiferromagnetic", "kind_of_order_is_decided_in_this_method": true, "net_moment_μB_per_formula_unit": 0.0, "formation_energy_with_spin_orbit_eV_per_atom": -0.474, "band_gap_with_spin_orbit_eV": 0.0, "states_at_fermi_level_with_spin_orbit_per_eV_per_atom": 0.39, "dimensions_of_bonding": 3, "is_polar": false, "nearest_neighbours_Å": {"Pd–Mn": 2.78, "Pd–Sn": 2.78}, "neighbours": {"Pd": "4 Mn at 2.78 Å, 4 Sn at 2.78 Å and 4 Pd at 3.10 Å", "Mn": "8 Pd at 2.78 Å and 4 Sn at 3.10 Å", "Sn": "8 Pd at 2.78 Å and 4 Mn at 3.10 Å"}, "shortest_distances_of_other_pairs_Å": {"Mn–Mn": 3.44, "Sn–Sn": 3.44}, "lowest_mixture_of_other_formulas": [{"formula": "MnPd", "space_group": "P4/mmm", "share_of_atoms": 0.5, "formation_energy_eV_per_atom": -0.544, "structure_is_from": "the Materials Project"}, {"formula": "PdSn", "space_group": "Pnma", "share_of_atoms": 0.5, "formation_energy_eV_per_atom": -0.503, "structure_is_from": "the Materials Project"}], "energy_above_that_mixture_meV_per_atom": 44}, "measured": ["Measured on Pd2MnSn (Fm-3m): saturation moment per atom 1.05 μB.", "Measured on Pd2MnSn (Fm-3m): saturation moment per atom 1.058 μB (saturation magnetisation).", "Measured on MnSnPd2 (Fm-3m): volume 16.25 Å³/atom (diffraction)."], "notes_on_the_results": {"notes": ["The formation energy is relative to fcc Pd (ferromagnetic in r²SCAN, unlike the real metal; the moments lower that metal by about 10 meV per Pd atom), antiferromagnetic δ-Mn (lower in r²SCAN than its usual form) and grey Sn.", "The crystal lies 49 meV per atom above another structure of this formula, a measured one (COD 1538726) in space group Fm-3m. That structure has a formation energy of −0.529 eV per atom and 16.3 Å³ per atom, and is listed with 4 atoms in its primitive cell. On its own mesh of k-points, that structure's gap is zero in r²SCAN."]}, "run_times": {"relaxation_and_ground_state": ["The learned potential PET-OMat, first guess at the structure, which DFT may not use (4 atoms): 8 s on 4 vCPUs (AMD EPYC).", "r²SCAN single point, 13 runs (spin-polarised): from 7 s (4 atoms, 128 k-points) to 27 s (8 atoms, 640 k-points) on 4 vCPUs (Intel Xeon), summing to 3.1 min.", "r²SCAN single point, 3 runs (16 atoms, spin-polarised, light settings): from 6 s (200 k-points) to 24 s (196 k-points) on 16 vCPUs, summing to 40 s.", "r²SCAN relaxation, 2 runs (4 atoms, 588 k-points, spin-polarised): 15 s (2 steps) and 30 s (8 steps) on 4 vCPUs (Intel Xeon).", "r²SCAN relaxation (4 atoms, 3,146 k-points, spin-polarised, 5 steps): 8 s on 16 vCPUs (AMD EPYC).", "r²SCAN single point with band energies (8 atoms, 640 k-points, bands at 160 k-points, spin-polarised): 22 s on 16 vCPUs (Intel Xeon).", "r²SCAN single point with density of states (8 atoms, 245 k-points, 1,960-point k-mesh for the density of states, spin-polarised): 11 s on 16 vCPUs (Intel Xeon).", "r²SCAN+SOC single point with density of states (8 atoms, 245 k-points, 1,960-point k-mesh for the density of states): 19 s on 16 vCPUs (AMD EPYC).", "Together these used 43 vCPU-minutes."]}}